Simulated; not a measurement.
{"subject": "A step of wet etching: the Si–O bond of Si(OH)₂–O in the ring Si(OH)₂O(SiH₂O)₃, attacked in water by water, helped by NH₃, with 3 further water molecules", "context": "The cluster is a free molecule that stands for one site of SiO₂, with no lattice to hold it. The etchant is met in ammonia and the SC-1 clean. Clusters and etchants are crossed systematically, so this needn't be a workable etch, and one step's rate isn't a film's etch rate.", "cluster_smiles": "O[Si:1]1(O)O[SiH2]O[SiH2]O[SiH2][O:2]1", "etchant_smiles": "[OH2:3].N", "numbered_atoms": "1 is the centre, 2 leaves it, and 3 or an atom like it attacks. Protons on N, O, S and halogens are free to move, so the names are of the starting forms.", "total_charge": 0, "method": {"search": "A learned potential (OrbMol-v2), with a correction for the solvent that we fitted to DFT, searched at random for the complexes, intermediates and saddles, with protons passing directly or by way of the other molecules. It kept only paths on which the named etchant breaks the named bond, though a water may bind the centre too, and which leave the cluster's other bonds whole. So an attack by another of the molecules, on another bond or on a capping group may be faster. Most of that search ran on a quicker network that we taught to copy the potential, which then refined the lowest. All structures are closed shells, so no path by way of radicals, or of the solid's own electrons and holes, was searched.", "structures_and_vibrations": "B3LYP-D4 in PySCF, in a C-PCM continuum of water with SMD's radii (but at least 2 Å for metals), then converged the lowest candidates, followed each saddle downhill to both its ends by relaxations in short steps, and gave the vibrations, by differences of its forces. Its basis is def2-SVP on H to F, and def2-TZVP on heavier atoms without the main groups' f functions, with diffuse functions on N, chalcogens and halogens. Every structure, vibration and energy here is from DFT or beyond. ", "energies": "Final energies are single points by PySCF, in the def2-TZVPD basis with density fitting, in SMD's continuum of water at 25 °C, with SMD18's radii for Br and I and at least 2 Å for each metal. Elements past Kr have def2's scalar-relativistic core potentials, and there is no other relativity, no spin–orbit coupling and no counterpoise correction. The second continuum is C-PCM, with 1.2 times the van der Waals radii (1.32 Å for H, and at least 2.4 Å for metals) and no surface tensions. The values in a vacuum are on the same structures. There most ions with two or more negative charges don't bind their last electrons, which only the basis holds in. CCSD(T) is a composite estimate of its basis limit in a vacuum, with ωB97M-V's solvation energy added: Hartree–Fock in quadruple zeta, MP2's correlation extrapolated from triple and quadruple zeta (both by PySCF), and Psi4's DLPNO-CCSD(T) less its local MP2 in triple zeta, with its normal cut-offs, but for a tight one on pairs and looser ones on triples. The bases are jun-cc-pV(n+d)Z for H, B to F and Al to Cl, cc-pwCVnZ for the d block, and aug-cc-pwCVnZ less its highest diffuse shell for the heavier p block, with core potentials from Cu on. The d block's outer cores and the heavier p block's d shells are correlated, and other cores are frozen. On 14 small reactions of ours, the local approximation was 0.014 eV (0.6% of their mean size) from canonical CCSD(T) on average, and at most 0.04 eV (3%), and bound every complex a little too weakly.", "charges_and_bond_orders": "Charges, Wiberg's bond orders (both in intrinsic atomic orbitals) and frontier levels are ωB97M-V's in SMD. Atoms are numbered by their lines in that point's own structure, and angles are in degrees.", "free_energies": "A free energy adds to each method's energy the zero-point and thermal terms of a rigid rotor and harmonic oscillator, with Grimme's free-rotor entropy for soft modes, at 1 mol/L. Each state is the lowest arrangement that was found for it, with no symmetry number or entropy of conformers, so values are for one bond. Changes of conformer and of hydrogen bonds, the moves of protons away from an intermediate's centre or within the reactants' and products' complexes, and a metal's uptake of water are all taken to be fast.", "barriers_and_rates": "The barrier is the largest rise in free energy along the path, from the separate reactants, their complex, or any intermediate that is reached before that rise's top. B3LYP-D4, with estimated thermal terms, judges which minima off the path are so reached. But where such a minimum seemed deep enough to raise the barrier, and its way in lay within about 30 kJ/mol of that top, ωB97M-V at 25 °C settles it for all methods. Every method's barrier is along the path that is lowest by ωB97M-V, which needn't be its own lowest. Rates are Eyring's, with no tunnelling or recrossing. The continuum is that of pure water at 25 °C at every temperature, which is a rough stand-in for a hot or concentrated bath, and its own entropy is counted in the energy. Bringing molecules together costs a gas's entropy here, so a barrier from the separate reactants probably grows too fast with temperature, by roughly 15 kJ/mol in 100 K, and these rates give no reliable activation energy."}, "known_errors": "These calculations missed their check against measurements, in every method. On 31 measured rates of molecules in water, ωB97M-V's barriers are 13 kJ/mol (17%) off on average, which is over a hundredfold in rate. It orders 49 of 53 clearly different pairs of molecules' rates rightly, but its differences are about as far off as the measured ones are large. Against 19 etch rates of Si, Ge and their compounds, each taken as one site's barrier, it's 27 kJ/mol (30%) off, and orders only 16 of 21 clear pairs rightly, so it doesn't predict selectivities. Its 22 activation energies are 30 kJ/mol (51%) too low on average. No molecule tested an oxidation, fluoride's attack on Si, or any bond of Si or Ge but Si–O, and nothing tested HfO₂, ZrO₂, a low-k film or any III–V compound but AlN. For Si–O bonds, ωB97M-V's barriers are 13 kJ/mol (19%) too high on average for four methylsiloxanes with H₃O⁺ and OH⁻, but 30 (30%) too low against six etch rates of silica. Water's own path also runs in such a bath, so a barrier above water's doesn't mean that this etchant slows the step. In our own tests, three new searches in place of the one, with an earlier and less thorough way of following them up, moved 102 barriers by 4 kJ/mol (6%) on average, 13 of them by over 10, and by at most 26. Converging and vibrating the structures again in a triple-zeta basis on every atom moved 21 smaller cases' barriers by 1.2 kJ/mol (1.4%) on average, and by at most 4. The forces leave out the grid's response. Adding it, on a finer grid, moved 34 structures' free energies by 0.3 kJ/mol on average (0.4% of a typical barrier), and by at most 3.", "separate_reactants": {"about": "The zero of every level is the cluster alone at 1 mol/L, and the etchant together with its waters at 1 mol/L, each in the continuum.", "cluster": {"centre": "Si2", "centre's_charge": 1.97, "centre's_neighbours": [{"atoms": "Si2–O10", "group": "O(Si), which leaves", "length_ang": 1.622, "bond_order": 0.71, "charge": -1.02, "hydrogen_bonds_accepted": 0}, {"atoms": "Si2–O1", "group": "OH", "length_ang": 1.634, "bond_order": 0.75, "charge": -0.91, "hydrogen_bonds_accepted": 0, "angle_from_the_leaving_atom": 105}, {"atoms": "Si2–O3", "group": "OH", "length_ang": 1.631, "bond_order": 0.76, "charge": -0.91, "hydrogen_bonds_accepted": 0, "angle_from_the_leaving_atom": 111}, {"atoms": "Si2–O4", "group": "O(Si)", "length_ang": 1.618, "bond_order": 0.72, "charge": -1.02, "hydrogen_bonds_accepted": 0, "angle_from_the_leaving_atom": 111}], "highest_filled_eV": -10.744, "lowest_empty_eV": 0.69, "imaginary_modes_counted_as_real_per_cm": ["8i"]}, "etchant_with_its_waters": {"molecules": "NH₃ + 4 H₂O", "highest_filled_eV": -10.638, "imaginary_modes_counted_as_real_per_cm": ["34i"]}}, "mechanism": "associative: the centre takes a new group, and the bond breaks afterwards", "lowest_path_found": [{"point": "the reactants' complex", "molecules": "Si₄H₇O₆⁻ + NH₄⁺ + 4 H₂O", "free_energy_at_25_C_kJ_per_mol": {"ωB97M-V": 14.1, "PBE0-D3(BJ)": 3.3, "r²SCAN-D4": 0.8, "LC-ωPBE-D3(BJ)": 8.7, "ωB97M-V in C-PCM": 20.6}, "energy_without_thermal_terms_by_ωB97M-V_kJ_per_mol": -63.4, "centre": "Si2", "centre's_charge": 1.88, "centre's_neighbours": [{"atoms": "Si2–O10", "group": "O(Si), which leaves", "length_ang": 1.658, "bond_order": 0.66, "charge": -1.02, "hydrogen_bonds_accepted": 0}, {"atoms": "Si2–O1", "group": "O", "length_ang": 1.591, "bond_order": 0.91, "charge": -1.04, "hydrogen_bonds_accepted": 3, "angle_from_the_leaving_atom": 111}, {"atoms": "Si2–O3", "group": "OH", "length_ang": 1.636, "bond_order": 0.76, "charge": -0.94, "hydrogen_bonds_accepted": 0, "angle_from_the_leaving_atom": 107}, {"atoms": "Si2–O4", "group": "O(Si)", "length_ang": 1.651, "bond_order": 0.67, "charge": -1.01, "hydrogen_bonds_accepted": 0, "angle_from_the_leaving_atom": 106}]}, {"point": "saddle 1", "what": "Between the two ends of its descents, Si2–O14 forms and H32 moves from O14 to N12.", "unstable_mode_per_cm": "498i", "that_mode_mostly_changes": ["N12–H32", "O14–H32"], "free_energy_at_25_C_kJ_per_mol": {"ωB97M-V": 51.2, "PBE0-D3(BJ)": 50.3, "r²SCAN-D4": 40.4, "LC-ωPBE-D3(BJ)": 49.7, "ωB97M-V in C-PCM": 58.3}, "energy_without_thermal_terms_by_ωB97M-V_kJ_per_mol": -24.8, "centre": "Si2", "centre's_charge": 1.86, "centre's_neighbours": [{"atoms": "Si2–O10", "group": "O(Si), which leaves", "length_ang": 1.725, "bond_order": 0.57, "charge": -1.02, "hydrogen_bonds_accepted": 0}, {"atoms": "Si2–O1", "group": "OH", "length_ang": 1.675, "bond_order": 0.69, "charge": -0.89, "hydrogen_bonds_accepted": 1, "angle_from_the_leaving_atom": 93}, {"atoms": "Si2–O3", "group": "OH", "length_ang": 1.668, "bond_order": 0.72, "charge": -0.91, "hydrogen_bonds_accepted": 0, "angle_from_the_leaving_atom": 92}, {"atoms": "Si2–O4", "group": "O(Si)", "length_ang": 1.668, "bond_order": 0.65, "charge": -1.02, "hydrogen_bonds_accepted": 0, "angle_from_the_leaving_atom": 94}, {"atoms": "Si2–O14", "group": "OH₂", "length_ang": 1.943, "bond_order": 0.4, "charge": -0.78, "hydrogen_bonds_accepted": 0, "angle_from_the_leaving_atom": 178}], "other_changing_bonds": [{"atoms": "N12–H32", "length_ang": 1.367, "bond_order": 0.37}, {"atoms": "O14–H32", "length_ang": 1.151, "bond_order": 0.48}]}, {"point": "intermediate 1", "what": "an adduct", "molecules": "Si₄H₉O₇⁻ + NH₄⁺ + 3 H₂O", "free_energy_at_25_C_kJ_per_mol": {"ωB97M-V": 39.4, "PBE0-D3(BJ)": 39.8, "r²SCAN-D4": 32.4, "LC-ωPBE-D3(BJ)": 37.2, "ωB97M-V in C-PCM": 44.7}, "energy_without_thermal_terms_by_ωB97M-V_kJ_per_mol": -49.4, "centre": "Si2", "centre's_charge": 1.86, "centre's_neighbours": [{"atoms": "Si2–O10", "group": "O(Si), which leaves", "length_ang": 1.765, "bond_order": 0.54, "charge": -1.02, "hydrogen_bonds_accepted": 0}, {"atoms": "Si2–O1", "group": "OH", "length_ang": 1.691, "bond_order": 0.67, "charge": -0.88, "hydrogen_bonds_accepted": 1, "angle_from_the_leaving_atom": 90}, {"atoms": "Si2–O3", "group": "OH", "length_ang": 1.685, "bond_order": 0.7, "charge": -0.92, "hydrogen_bonds_accepted": 0, "angle_from_the_leaving_atom": 91}, {"atoms": "Si2–O4", "group": "O(Si)", "length_ang": 1.687, "bond_order": 0.63, "charge": -1.02, "hydrogen_bonds_accepted": 0, "angle_from_the_leaving_atom": 92}, {"atoms": "Si2–O14", "group": "OH", "length_ang": 1.797, "bond_order": 0.52, "charge": -0.87, "hydrogen_bonds_accepted": 2, "angle_from_the_leaving_atom": 178}]}, {"point": "saddle 2", "what": "Between the two ends of its descents, Si2–O10 breaks.", "unstable_mode_per_cm": "178i", "that_mode_mostly_changes": ["Si2–O10"], "free_energy_at_25_C_kJ_per_mol": {"ωB97M-V": 62.6, "PBE0-D3(BJ)": 63.4, "r²SCAN-D4": 54.2, "LC-ωPBE-D3(BJ)": 61.4, "ωB97M-V in C-PCM": 68.4}, "energy_without_thermal_terms_by_ωB97M-V_kJ_per_mol": -17.4, "centre": "Si2", "centre's_charge": 1.88, "centre's_neighbours": [{"atoms": "Si2–O10", "group": "O(Si), which leaves", "length_ang": 2.246, "bond_order": 0.25, "charge": -1.02, "hydrogen_bonds_accepted": 2}, {"atoms": "Si2–O1", "group": "OH", "length_ang": 1.654, "bond_order": 0.74, "charge": -0.9, "hydrogen_bonds_accepted": 0, "angle_from_the_leaving_atom": 84}, {"atoms": "Si2–O3", "group": "OH", "length_ang": 1.644, "bond_order": 0.76, "charge": -0.92, "hydrogen_bonds_accepted": 0, "angle_from_the_leaving_atom": 84}, {"atoms": "Si2–O4", "group": "O(Si)", "length_ang": 1.64, "bond_order": 0.67, "charge": -1.01, "hydrogen_bonds_accepted": 0, "angle_from_the_leaving_atom": 82}, {"atoms": "Si2–O13", "group": "OH", "length_ang": 1.703, "bond_order": 0.62, "charge": -0.9, "hydrogen_bonds_accepted": 1, "angle_from_the_leaving_atom": 177}]}, {"point": "the products' complex", "molecules": "Si₄H₉O₇⁻ + NH₄⁺ + 3 H₂O", "free_energy_at_25_C_kJ_per_mol": {"ωB97M-V": 14.8, "PBE0-D3(BJ)": 2.2, "r²SCAN-D4": -3.5, "LC-ωPBE-D3(BJ)": 12.3, "ωB97M-V in C-PCM": 19.8}, "energy_without_thermal_terms_by_ωB97M-V_kJ_per_mol": -62.3, "centre": "Si2", "centre's_charge": 1.93, "centre's_neighbours": [{"atoms": "Si2–O10", "group": "O(Si), which leaves", "length_ang": 3.609, "bond_order": 0, "charge": -1.03, "hydrogen_bonds_accepted": 3}, {"atoms": "Si2–O1", "group": "OH", "length_ang": 1.647, "bond_order": 0.72, "charge": -0.92, "hydrogen_bonds_accepted": 1}, {"atoms": "Si2–O3", "group": "OH", "length_ang": 1.624, "bond_order": 0.79, "charge": -0.96, "hydrogen_bonds_accepted": 0}, {"atoms": "Si2–O4", "group": "O(Si)", "length_ang": 1.635, "bond_order": 0.7, "charge": -1.01, "hydrogen_bonds_accepted": 0}, {"atoms": "Si2–O13", "group": "OH", "length_ang": 1.626, "bond_order": 0.78, "charge": -0.94, "hydrogen_bonds_accepted": 0}], "imaginary_modes_counted_as_real_per_cm": ["13i"]}], "barrier": {"at_25_C_kJ_per_mol": {"ωB97M-V": 62.6, "PBE0-D3(BJ)": 63.4, "r²SCAN-D4": 54.2, "LC-ωPBE-D3(BJ)": 61.4, "ωB97M-V in C-PCM": 68.4}, "range_over_the_methods_kJ_per_mol": 14.2, "that_range_as_percent_of_ωB97M-V's_barrier": 23, "by_ωB97M-V_it_runs": "from the separate reactants to saddle 2", "its_parts_by_ωB97M-V_kJ_per_mol": {"energy_in_a_vacuum": -12.9, "the_continuum": -4.5, "zero_point_energy": 16.7, "thermal_enthalpy": -4.3, "minus_T_times_entropy": 67.5}, "the_same_rise_by_the_structures'_B3LYP-D4_kJ_per_mol": 65.2}, "rates": [{"celsius": 25, "barrier_by_ωB97M-V_kJ_per_mol": 62.6, "log10_of_the_rate_per_second_with_1_mol_per_L_of_etchant": {"ωB97M-V": 1.8, "PBE0-D3(BJ)": 1.7, "r²SCAN-D4": 3.3, "LC-ωPBE-D3(BJ)": 2.0, "ωB97M-V in C-PCM": 0.8}, "log10_of_the_dilute_rate_constant_from_the_separate_reactants_by_ωB97M-V_L_per_mol_s": 1.8}, {"celsius": 80, "barrier_by_ωB97M-V_kJ_per_mol": 75.0, "log10_of_the_rate_per_second_with_1_mol_per_L_of_etchant": {"ωB97M-V": 1.8, "PBE0-D3(BJ)": 1.6, "r²SCAN-D4": 3.0, "LC-ωPBE-D3(BJ)": 2.0, "ωB97M-V in C-PCM": 0.9}}], "net_reaction": {"about": "That bond's reaction with the neutral reagent, between separate molecules in the continuum with no explicit water, each at 1 mol/L but for water, which is pure. Against eight measured equilibria, ωB97M-V's net reactions are 28 kJ/mol (109%) too favourable for the four in which HF replaces a borate's OH, and 6 (47%) off on average for the rest.", "smiles": "O + O[Si]1(O)O[SiH2]O[SiH2]O[SiH2]O1 >> O[SiH2]O[SiH2]O[SiH2]O[Si](O)(O)O", "free_energy_at_25_C_kJ_per_mol": {"ωB97M-V": 27.7, "PBE0-D3(BJ)": 26.9, "r²SCAN-D4": 25.2, "LC-ωPBE-D3(BJ)": 29.2, "CCSD(T)": 32.8, "ωB97M-V in C-PCM": 27.3}, "energy_without_thermal_terms_by_ωB97M-V_kJ_per_mol": -7.5}, "starts_in_the_search": 9913, "series": ["Si(OH)₂ in a ring of O and SiH₂, in which what changes is the ring's size", "Si(OH)₂–O in the ring Si(OH)₂O(SiH₂O)₃ with each etchant"], "structures_ang": {"the separate cluster": ["O -2.211 0.746 1.467", "Si -0.635 1.121 1.252", "O -0.137 2.342 2.213", "O -0.339 1.629 -0.256", "Si 0.154 1.433 -1.803", "O 0.907 -0.010 -1.973", "Si 0.904 -1.643 -1.851", "O 0.409 -2.089 -0.355", "Si 0.445 -1.830 1.262", "O 0.181 -0.243 1.573", "H -2.886 1.430 1.338", "H -0.275 2.275 3.170", "H -1.032 1.480 -2.681", "H 1.126 2.494 -2.123", "H -0.047 -2.215 -2.824", "H 2.286 -2.110 -2.078", "H 1.777 -2.171 1.799", "H -0.627 -2.641 1.869"], "the reactants' complex": ["O -0.442 0.789 -0.710", "Si -1.202 0.694 0.684", "O -2.540 1.628 0.814", "O -1.746 -0.832 1.003", "Si -1.357 -2.410 1.080", "O 0.286 -2.592 1.091", "Si 1.622 -2.257 1.994", "O 1.848 -0.637 2.060", "Si 1.280 0.820 2.572", "O -0.201 1.085 1.946", "O -2.387 4.045 -0.419", "N 2.070 0.045 -1.248", "O -0.960 -1.051 -2.567", "O 1.147 -2.627 -1.783", "O -0.519 3.019 -2.115", "H -1.970 4.735 0.118", "H -2.501 2.535 0.413", "H -1.910 -2.974 2.329", "H -1.854 -3.121 -0.112", "H 2.779 -2.855 1.306", "H 1.429 -2.787 3.360", "H 1.175 0.818 4.046", "H 2.231 1.843 2.093", "H -1.702 3.789 -1.091", "H -0.841 -0.343 -1.868", "H 2.408 0.527 -2.086", "H 2.748 0.180 -0.492", "H 1.962 -0.971 -1.451", "H 1.102 0.415 -0.974", "H -1.839 -1.424 -2.406", "H 0.338 -2.162 -2.116", "H 0.916 -2.872 -0.871", "H -0.484 2.148 -1.615", "H -0.884 2.800 -2.986"], "saddle 1": ["O -1.140 -0.548 0.840", "Si -0.196 -1.681 0.048", "O -0.674 -3.273 -0.097", "O 1.110 -1.142 -0.840", "Si 2.630 -0.637 -0.566", "O 2.656 0.565 0.562", "Si 2.793 0.839 2.176", "O 1.671 -0.024 2.996", "Si 0.917 -1.498 2.974", "O 0.734 -2.025 1.460", "O -0.210 2.066 0.622", "N -0.340 0.742 -2.754", "O -3.386 0.181 -0.589", "O -1.189 -1.319 -1.582", "O -2.435 2.724 -0.862", "H -1.975 -0.275 0.395", "H -1.196 -3.450 -0.892", "H 3.140 -0.063 -1.827", "H 3.491 -1.746 -0.097", "H 4.144 0.429 2.619", "H 2.555 2.273 2.417", "H -0.364 -1.320 3.692", "H 1.782 -2.458 3.697", "H 0.643 2.027 0.164", "H -0.455 1.124 0.769", "H -0.053 1.427 -2.050", "H -1.042 1.187 -3.349", "H 0.476 0.537 -3.335", "H -4.231 0.189 -0.115", "H -3.146 1.131 -0.739", "H -2.136 -1.134 -1.438", "H -0.802 -0.384 -2.131", "H -2.199 2.964 -1.770", "H -1.574 2.569 -0.400"], "intermediate 1": ["O -1.338 -0.740 0.713", "Si -0.470 -1.472 -0.540", "O -0.706 -3.059 -1.055", "O 0.649 -0.534 -1.386", "Si 2.214 -0.130 -1.251", "O 2.474 0.800 0.096", "Si 2.930 0.643 1.671", "O 1.988 -0.453 2.433", "Si 1.208 -1.890 2.151", "O 0.759 -2.000 0.611", "O 0.277 2.802 -0.031", "N -1.285 1.756 -2.137", "O -3.934 -0.030 -0.435", "O -1.760 -0.950 -1.677", "O -0.814 1.519 2.126", "H -2.239 -0.451 0.476", "H -0.108 -3.673 -0.607", "H 2.551 0.719 -2.411", "H 3.101 -1.312 -1.182", "H 4.340 0.198 1.718", "H 2.746 1.955 2.317", "H 0.080 -1.938 3.108", "H 2.172 -2.978 2.448", "H 1.144 2.363 -0.089", "H -0.121 2.412 0.788", "H -2.170 2.269 -2.194", "H -0.773 1.885 -3.015", "H -0.708 2.135 -1.346", "H -4.580 -0.722 -0.231", "H -3.298 -0.446 -1.070", "H -1.474 0.729 -1.993", "H -1.726 -1.400 -2.533", "H -0.194 1.352 2.851", "H -0.936 0.645 1.678"], "saddle 2": ["O 2.813 -0.712 -0.135", "Si 1.327 -0.491 -0.828", "O 0.528 -1.790 -1.440", "O 0.420 0.816 -0.428", "Si 0.236 2.417 -0.254", "O 0.388 2.814 1.333", "Si 0.092 2.328 2.871", "O 0.050 0.699 2.972", "Si 0.829 -0.726 2.640", "O 0.556 -1.246 1.142", "O -0.310 -3.656 0.524", "N -2.081 -0.640 0.425", "O 1.882 0.156 -2.302", "O -2.359 0.046 -2.289", "O -0.251 1.259 -3.570", "H 2.804 -1.175 0.713", "H 0.206 -2.487 -0.833", "H -1.123 2.784 -0.703", "H 1.276 3.165 -0.990", "H -1.227 2.839 3.299", "H 1.180 2.863 3.718", "H 2.282 -0.493 2.875", "H 0.314 -1.694 3.641", "H 0.367 -4.333 0.665", "H 0.048 -2.830 0.953", "H -2.685 -1.449 0.600", "H -2.139 -0.371 -0.587", "H -2.407 0.143 0.999", "H 0.576 0.850 -3.209", "H 2.455 -0.422 -2.825", "H -1.091 -0.874 0.691", "H -1.606 0.497 -2.750", "H -0.238 1.071 -4.520", "H -3.112 0.645 -2.398"], "the products' complex": ["O -0.960 0.193 -1.701", "Si -0.003 1.448 -1.230", "O 1.193 0.933 -0.259", "O -0.913 2.582 -0.483", "Si -1.987 2.921 0.699", "O -1.434 2.380 2.141", "Si -1.541 1.326 3.393", "O -0.128 0.544 3.604", "Si 0.844 -0.663 2.994", "O 0.570 -0.917 1.435", "O -1.788 -1.297 0.327", "N 1.551 -2.671 -0.355", "O 0.611 2.163 -2.555", "O 0.654 -1.681 -2.904", "O 2.035 0.426 -4.075", "H -1.361 -0.364 -0.969", "H 0.968 0.221 0.431", "H -3.276 2.260 0.399", "H -2.123 4.388 0.771", "H -2.626 0.361 3.100", "H -1.814 2.098 4.621", "H 2.234 -0.207 3.262", "H 0.566 -1.872 3.817", "H -0.938 -1.181 0.851", "H -2.487 -0.894 0.864", "H 2.576 -2.693 -0.325", "H 1.185 -2.004 0.395", "H 1.242 -2.358 -1.300", "H 2.974 0.383 -3.836", "H 1.179 1.593 -3.138", "H 1.199 -3.618 -0.180", "H -0.048 -1.076 -2.562", "H 1.645 -0.417 -3.741", "H 0.203 -2.306 -3.492"]}, "run_times": ["search by a learned potential (OrbMol-v2) plus a model of solvation (34 atoms): 796 s on 32 vCPUs (Intel Xeon).", "convergence of saddles, with the descents to their ends, by B3LYP-D4 in C-PCM water, in PySCF, 2 runs (34 atoms): 1,091 to 1,641 s each on 16 vCPUs (AMD EPYC, Intel Xeon).", "relaxation of the lowest candidates by B3LYP-D4 in C-PCM water, in PySCF, 3 runs (34 atoms): 823 to 1,156 s each on 16 vCPUs (AMD EPYC, Intel Xeon).", "vibrations by B3LYP-D4 in C-PCM water, in PySCF, 5 runs (34 atoms): 1,335 to 2,252 s each on 32 vCPUs (AMD EPYC, Intel Xeon).", "search by a learned potential (OrbMol-v2) plus a model of solvation, 3 runs (16 to 21 atoms): 283 to 433 s each on 16 vCPUs (AMD EPYC).", "relaxation of the lowest candidates by B3LYP-D4 in C-PCM water, in PySCF, 2 runs (18 to 21 atoms): 248 to 342 s each on 8 vCPUs (AMD EPYC).", "vibrations by B3LYP-D4 in C-PCM water, in PySCF, 2 runs (18 to 21 atoms): 242 to 513 s each on 16 vCPUs (AMD EPYC).", "relaxation of the lowest candidates by B3LYP-D4 in C-PCM water, in PySCF, 2 runs (3 to 16 atoms): 17 to 155 s each on 4 vCPUs (AMD EPYC).", "vibrations by B3LYP-D4 in C-PCM water, in PySCF, 2 runs (3 to 16 atoms): 7 to 267 s each on 4 vCPUs (AMD EPYC).", "search by a learned potential (OrbMol-v2) plus a model of solvation (3 atoms): 10 s on 4 vCPUs (AMD EPYC).", "def2-TZVPD single points in PySCF, in four functionals in SMD water, and in ωB97M-V also in C-PCM and a vacuum, 5 runs (34 atoms): 1,098 to 1,656 s each on 8 vCPUs (AMD EPYC, Intel Xeon).", "def2-TZVPD single points in PySCF, in four functionals in SMD water, and in ωB97M-V also in C-PCM and a vacuum, 4 runs (3 to 21 atoms): 18 to 651 s each on 4 vCPUs (AMD EPYC, Intel Xeon)."]}